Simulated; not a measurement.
{"formula": "Th2AlH4", "space_group": "I4/mcm", "property": "Seebeck coefficient against doping and temperature", "of": {"carriers": "electrons"}, "method": {"name": "Boltzmann equation at a constant relaxation time, on r²SCAN's bands with spin–orbit coupling", "program": "The DFT code and BoltzTraP2 26.3.1", "known_error": "In our tests on six undoped semimetals at 300 K, it had the wrong sign in four, and missed the measured coefficients by 9 to 177 μV/K. In later tests with the DFT code on ScAs and WSi₂, whose bands overlap by over 1 eV, it had the right signs, and missed their small coefficients by up to 7 μV/K. Our only test on a doped crystal whose bands overlap by over 0.1 eV in r²SCAN was Cu₃SbSe₄, which is really a semiconductor, and there it missed measured coefficients by up to 340 μV/K."}, "notes": ["Each mass is that of one parabolic band with as many electrons and the same conductivity or Seebeck coefficient. Those are of the electrons alone, and count the undoped crystal's own among them.", "The values without an axis are for grains of all orientations side by side.", "While one sign of carrier conducts, the coefficient depends on how the relaxation time changes with energy, and not on its length. The second set of values has scattering in proportion to the density of states, which in doped crystals missed measurements by more, nearly always falling short, and sometimes had the wrong sign. Among undoped semimetals it had the measured sign in CoSi, NbP, NbAs, TaAs and ScAs, but on r²SCAN's bands not in Fe₂VAl.", "Doping only moves the Fermi level in the static crystal's bands, which is crude at 10²¹ per cm³. Phonon drag and polarons are left out, and whether the crystal can be so doped or so heated isn't calculated."], "caution": "Some of these results are doubtful; see the notes after them.", "structure": {"cell": {"a": 7.645, "c": 6.501}, "sites": [["Th", "8h", 0.1646, 0.6646, 0], ["Al", "4a", 0, 0, 0.25], ["H", "16l", 0.1292, 0.6292, 0.35]], "relaxed_in": "r²SCAN", "starting_structure": "a calculated one from the Materials Project"}, "values": {"net_doping_per_cm3": [1e+18, 1e+19, 1e+20, 1e+21], "seebeck_coefficient_microvolt_per_K": {"300 K": [4, 4, 4, 8], "600 K": [6, 6, 6, 4], "900 K": [3, 3, 3, 0]}, "seebeck_coefficient_with_scattering_by_density_of_states_microvolt_per_K": {"300 K": [2, 2, 2, 5], "600 K": [1, 1, 2, 5], "900 K": [3, 3, 4, 7]}, "seebeck_coefficient_by_axis_microvolt_per_K": {"a": {"300 K": [2, 2, 2, 0], "600 K": [1, 1, 1, -2], "900 K": [-1, -1, -2, -5]}, "c": {"300 K": [6, 6, 7, 17], "600 K": [11, 11, 11, 10], "900 K": [8, 8, 8, 6]}}, "conductivity_over_relaxation_time_1e18_per_ohm_m_s": {"300 K": [210, 210, 210, 200], "600 K": [210, 210, 210, 200], "900 K": [210, 210, 210, 210]}, "conductivity_over_relaxation_time_by_axis_1e18_per_ohm_m_s": {"a": {"300 K": [170, 170, 170, 170], "600 K": [170, 170, 170, 170], "900 K": [170, 170, 170, 170]}, "c": {"300 K": [300, 300, 300, 270], "600 K": [290, 290, 290, 270], "900 K": [290, 290, 290, 280]}}, "undoped_seebeck_coefficient_microvolt_per_K": {"300 K": 4, "600 K": 6, "900 K": 3}, "undoped_seebeck_coefficient_with_scattering_by_density_of_states_microvolt_per_K": {"300 K": 2, "600 K": 1, "900 K": 3}, "undoped_seebeck_coefficient_by_axis_microvolt_per_K": {"a": {"300 K": 2, "600 K": 1, "900 K": -1}, "c": {"300 K": 6, "600 K": 11, "900 K": 8}}, "undoped_conductivity_over_relaxation_time_1e18_per_ohm_m_s": {"300 K": 210, "600 K": 210, "900 K": 210}, "undoped_conductivity_over_relaxation_time_by_axis_1e18_per_ohm_m_s": {"a": {"300 K": 170, "600 K": 170, "900 K": 170}, "c": {"300 K": 300, "600 K": 290, "900 K": 290}}, "undoped_carriers_of_each_sign_per_cm3": {"300 K": 1.6e+21, "600 K": 1.6e+21, "900 K": 1.8e+21}, "fermi_level_above_the_conduction_band_bottom_eV": {"300 K": [0.76, 0.76, 0.77, 0.83], "600 K": [0.76, 0.76, 0.77, 0.83], "900 K": [0.76, 0.76, 0.77, 0.82]}, "conductivity_mass_in_electron_masses": {"300 K": [0.47, 0.47, 0.47, 0.48], "600 K": [0.47, 0.47, 0.47, 0.48], "900 K": [0.49, 0.49, 0.49, 0.5]}, "seebeck_mass_in_electron_masses": {"300 K": [1.0, 1.0, 1.1, 1.4], "600 K": [1.2, 1.2, 1.2, 1.4], "900 K": [1.2, 1.2, 1.2, 1.3]}, "highest_power_factor_over_relaxation_time_1e10_W_per_m_K2_s": {"900 K": 0.00059}, "doping_at_that_power_factor_per_cm3": {"900 K": 1e+21}, "seebeck_coefficient_at_that_power_factor_microvolt_per_K": {"900 K": 0}, "overlap_of_these_bands_eV": 1.05}, "ground_state": {"method": "r²SCAN", "program": "dft", "energy_above_hull_meV_per_atom": 43, "magnetic_order": "none"}, "notes_on_the_results": {"notes": ["The undoped crystal's own electrons and holes change the coefficient by 10 μV/K or more up to 10²¹ per cm³ at 300 K, up to 10²¹ at 600 K and up to 10²¹ at 900 K, and the second set's often at heavier doping and lower temperature too. Those values, of which some even have their sign reversed, hang on the overlap, and on giving electrons and holes the same relaxation time. r²SCAN can close a real gap. HSE06 gives these bands no gap.", "The bands have an overlap of 1.05 eV, against an overlap of 1.01 eV without spin–orbit coupling. A narrow gap or an overlap can change much with the method, and these results with it. r²SCAN puts empty f bands too low and filled ones too high, so these results would be unreliable if the narrow f bands of Th lay near a band edge, which this calculation doesn't tell.", "Within 0.3 eV of their bottom, the conduction bands have minima at the zone-boundary point k = (1, 0, 0) (one valley). Here k is in the reciprocal axes of the conventional cell. Valleys with a barrier of under 15 meV between them count as one.", "BoltzTraP2 interpolated the bands from 659 k-points that symmetry leaves distinct, and misses further points in and around the overlap by about 7 meV.", "If the real crystal has a gap, even HSE06 may leave it too narrow or closed, since the structure was relaxed without one, which can move the bonds that set it.", "The undoped values hang on the overlap, and the coefficient above all on the assumption that electrons and holes have the same relaxation time.", "The highest power factor is sought among the dopings of 10¹⁷ to 10²¹ per cm³ that give the coefficient the carriers' own sign, and leave the Fermi level within 0.5 eV of the overlap. At 900 K it is still rising at one of those limits. At 300 and 600 K there is no such doping. At 900 K its coefficient is under 100 μV/K in size, so the carriers' own conduction of heat would leave a poor thermoelectric."]}, "run_times": {"this_property": ["r²SCAN+SOC single point with band energies, 4 runs (14 atoms, 256 k-points): from 16 s (bands at 27 k-points) to 43 s (bands at 255 k-points) on 16 vCPUs (AMD EPYC), summing to 2.3 min.", "BoltzTraP2, band interpolation and Boltzmann transport (14 atoms, 12 bands, 659 irreducible k-points): 16 s on 4 vCPUs (Intel Xeon).", "BoltzTraP2, band interpolation and search for valleys (14 atoms, 12 bands, 659 irreducible k-points): 13 s on 4 vCPUs (Intel Xeon).", "Together these used 39 vCPU-minutes."]}}